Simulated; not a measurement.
{"series": "ZrO2 with 2n Y on cation sites and n anion vacancies, in a cell of 32 formula units, with the dopants filling adjacent cation planes in turn, normal to the polar phase's c axis, stress-free", "what_changes": "the number n", "about": "These values are gathered from the members' own records, and the series may have further members that aren't given here. A pair of members is compared in the methods that have both. The methods disagree on it if two put it in opposite orders, each by more than any stated margin, and it's otherwise too close to tell if one is within that margin. Signs are counted likewise. A percentage is null where the mean size is within the margin. Agreement between methods doesn't show that they're right.", "quantities": [{"quantity": "the monoclinic (P2₁/c) phase's energy over the polar phase's, in meV per formula unit", "methods_and_checks": ["DFT, from structures that the learned potential PET-MAD proposed. Each semilocal functional has its own relaxations, and any other method is a single point on those of r²SCAN+rVV10. The nearest checks against measurements follow, for r²SCAN+rVV10. The tetragonal phase's energy over the monoclinic's at 0 K, against the heats of that change in hot HfO2 and ZrO2: 28% too high on 2 values (mark 30%); the change is 98% off. This missed our marks. Whether the dopants with which one lab found a high remanent polarisation (Y, La, Sr, Ba, Nd, Sm and Er) favour polar over monoclinic HfO2, at 6.25%, more than those with a low one (Al, Ga, In, Mg, Co and Ni): 42 of 42 pairs go the right way. This met our marks. The order within either group wasn't tested. Which way HfO2's phases move with more Y, Sr, Ba, Mg or Ce, against experiment: 5 of 6 go the right way. This met our marks. The wrong one is Mg's."], "members": [{"member": "n = 0 (Zr32O64)", "r²SCAN": -50.4, "PBEsol": -52.7, "LDA": -39.5, "HSE06": -62.7, "RPA@r²SCAN": -39.3}, {"member": "n = 1 (Zr30Y2O63)", "r²SCAN+rVV10": -25.5, "r²SCAN": -41.8, "PBEsol": -44.5, "LDA": -29.6, "HSE06": -54.9}, {"member": "n = 2 (Zr28Y4O62)", "note": "The polar phase isn't kept in LDA. Its own record lists a doubt. The cell that is listed as the polar phase is strongly distorted, and lies 40% of the way to the tetragonal phase.", "r²SCAN": -20.6, "PBEsol": -21.1, "HSE06": -33.6}]}, {"quantity": "the tetragonal (P4₂/nmc) phase's energy over the polar phase's, in meV per formula unit", "methods_and_checks": ["DFT, from structures that the learned potential PET-MAD proposed. Each semilocal functional has its own relaxations, and any other method is a single point on those of r²SCAN+rVV10. The nearest checks against measurements follow, for r²SCAN+rVV10. The tetragonal phase's energy over the monoclinic's at 0 K, against the heats of that change in hot HfO2 and ZrO2: 28% too high on 2 values (mark 30%); the change is 98% off. This missed our marks. Whether the dopants with which one lab found a high remanent polarisation (Y, La, Sr, Ba, Nd, Sm and Er) favour polar over monoclinic HfO2, at 6.25%, more than those with a low one (Al, Ga, In, Mg, Co and Ni): 42 of 42 pairs go the right way. This met our marks. The order within either group wasn't tested. Which way HfO2's phases move with more Y, Sr, Ba, Mg or Ce, against experiment: 5 of 6 go the right way. This met our marks. The wrong one is Mg's."], "members": [{"member": "n = 0 (Zr32O64)", "r²SCAN+rVV10": 26.8, "r²SCAN": 30.4, "PBEsol": 26.0, "LDA": 10.1, "HSE06": 31.7, "RPA@r²SCAN": 24.3}, {"member": "n = 1 (Zr30Y2O63)", "r²SCAN+rVV10": -2.7, "r²SCAN": 3.6, "PBEsol": -2.5, "LDA": -21.0, "HSE06": 4.8}, {"member": "n = 2 (Zr28Y4O62)", "note": "The polar phase isn't kept in LDA. Its own record lists a doubt. The cell that is listed as the polar phase is strongly distorted, and lies 40% of the way to the tetragonal phase.", "r²SCAN": -29.1, "PBEsol": -31.8, "HSE06": -28.9}]}, {"quantity": "the polar phase's gap, in eV", "methods_and_checks": ["DFT, from structures that the learned potential PET-MAD proposed. Each semilocal functional has its own relaxations, and any other method is a single point on those of r²SCAN+rVV10. The gap counts a defect's level. The nearest checks against measurements follow. The HSE06 gap, against a film of Hf0.5Zr0.5O2: 6% too high on 1 value (mark 10%). This met our marks."], "members": [{"member": "n = 0 (Zr32O64)", "r²SCAN+rVV10": 4.4, "r²SCAN": 4.4, "PBEsol": 3.87, "LDA": 3.9, "HSE06": 5.52, "G₀W₀@r²SCAN": 5.76}, {"member": "n = 1 (Zr30Y2O63)", "r²SCAN+rVV10": 4.05, "r²SCAN": 4.07, "PBEsol": 3.59, "LDA": 3.64, "HSE06": 5.16}, {"member": "n = 2 (Zr28Y4O62)", "note": "The polar phase isn't kept in LDA. Its own record lists a doubt. The cell that is listed as the polar phase is strongly distorted, and lies 40% of the way to the tetragonal phase.", "r²SCAN+rVV10": 4.08, "r²SCAN": 4.1, "PBEsol": 3.63, "HSE06": 5.19}], "agreement": {"margin": 0.03, "all methods": {"on_each_member's_sign": {"agree": 3, "disagree": 0}, "on_each_pair's_order": {"agree": 2, "disagree": 0, "too_close_to_tell": 1}}, "r²SCAN against r²SCAN+rVV10": {"on_each_member's_sign": {"agree": 3, "disagree": 0}, "on_each_pair's_order": {"agree": 2, "disagree": 0, "too_close_to_tell": 1}, "mean_difference": 0.0133, "mean_absolute_difference_as_percent_of_the_mean_size": 0.3, "mean_absolute_difference_in_changes_between_members_as_percent_of_their_mean_size": 5.7}, "PBEsol against r²SCAN+rVV10": {"on_each_member's_sign": {"agree": 3, "disagree": 0}, "on_each_pair's_order": {"agree": 2, "disagree": 0, "too_close_to_tell": 1}, "mean_difference": -0.48, "mean_absolute_difference_as_percent_of_the_mean_size": 11.5, "mean_absolute_difference_in_changes_between_members_as_percent_of_their_mean_size": 22.9}, "HSE06 against r²SCAN+rVV10": {"on_each_member's_sign": {"agree": 3, "disagree": 0}, "on_each_pair's_order": {"agree": 2, "disagree": 0, "too_close_to_tell": 1}, "mean_difference": 1.11, "mean_absolute_difference_as_percent_of_the_mean_size": 26.7}, "LDA against r²SCAN+rVV10": {"on_each_member's_sign": {"agree": 2, "disagree": 0}, "on_each_pair's_order": {"agree": 1, "disagree": 0}, "mean_difference": -0.455, "mean_absolute_difference_as_percent_of_the_mean_size": 10.8, "mean_absolute_difference_in_changes_between_members_as_percent_of_their_mean_size": 25.7}}}, {"quantity": "the barrier to uniform reversal by the tetragonal structure, in meV per formula unit", "methods_and_checks": ["DFT, from structures that the learned potential PET-MAD proposed. Each semilocal functional has its own relaxations, and any other method is a single point on those of r²SCAN+rVV10. A barrier is its top over the starting state, so it leaves out the larger climb from any lower structure on the way. Barriers have no measured values. The nearest checks against measurements follow, for r²SCAN+rVV10. The steepest slope of a uniform reversal's energy against its polarisation, on the route where it's least, against the coercive fields along c of (111) HfO2 films with Ce, Y or Zr: 7.7 times as large on 5 values (mark 50%). This missed our marks. Films switch by nuclei and moving walls."], "members": [{"member": "n = 0 (Zr32O64)", "r²SCAN+rVV10": 42.2, "r²SCAN": 40.8, "PBEsol": 41.5, "LDA": 39.0, "HSE06": 41.1, "RPA@r²SCAN": 45.6}, {"member": "n = 1 (Zr30Y2O63)", "r²SCAN+rVV10": 20.6, "r²SCAN": 20.4, "PBEsol": 20.6, "LDA": 18.3, "HSE06": 20.6}, {"member": "n = 2 (Zr28Y4O62)", "note": "No value, as the reversed state relaxed to a structure nearer to the tetragonal phase."}], "agreement": {"margin": 2.0, "all methods": {"on_each_member's_sign": {"agree": 2, "disagree": 0}, "on_each_pair's_order": {"agree": 1, "disagree": 0}}, "r²SCAN against r²SCAN+rVV10": {"on_each_member's_sign": {"agree": 2, "disagree": 0}, "on_each_pair's_order": {"agree": 1, "disagree": 0}, "mean_difference": -0.8, "mean_absolute_difference_as_percent_of_the_mean_size": 2.5, "mean_absolute_difference_in_changes_between_members_as_percent_of_their_mean_size": 5.6}, "PBEsol against r²SCAN+rVV10": {"on_each_member's_sign": {"agree": 2, "disagree": 0}, "on_each_pair's_order": {"agree": 1, "disagree": 0}, "mean_difference": -0.35, "mean_absolute_difference_as_percent_of_the_mean_size": 1.1, "mean_absolute_difference_in_changes_between_members_as_percent_of_their_mean_size": 3.2}, "LDA against r²SCAN+rVV10": {"on_each_member's_sign": {"agree": 2, "disagree": 0}, "on_each_pair's_order": {"agree": 1, "disagree": 0}, "mean_difference": -2.75, "mean_absolute_difference_as_percent_of_the_mean_size": 8.8, "mean_absolute_difference_in_changes_between_members_as_percent_of_their_mean_size": 4.2}, "HSE06 against r²SCAN+rVV10": {"on_each_member's_sign": {"agree": 2, "disagree": 0}, "on_each_pair's_order": {"agree": 1, "disagree": 0}, "mean_difference": -0.55, "mean_absolute_difference_as_percent_of_the_mean_size": 1.8, "mean_absolute_difference_in_changes_between_members_as_percent_of_their_mean_size": 5.1}}}, {"quantity": "the barrier to uniform reversal across the cation planes, in meV per formula unit", "methods_and_checks": ["DFT, from structures that the learned potential PET-MAD proposed. Each semilocal functional has its own relaxations, and any other method is a single point on those of r²SCAN+rVV10. A barrier is its top over the starting state, so it leaves out the larger climb from any lower structure on the way. Barriers have no measured values. The nearest checks against measurements follow, for r²SCAN+rVV10. The steepest slope of a uniform reversal's energy against its polarisation, on the route where it's least, against the coercive fields along c of (111) HfO2 films with Ce, Y or Zr: 7.7 times as large on 5 values (mark 50%). This missed our marks. Films switch by nuclei and moving walls."], "members": [{"member": "n = 0 (Zr32O64)", "r²SCAN+rVV10": 129.1, "r²SCAN": 142.4, "PBEsol": 134.8, "LDA": 130.7, "HSE06": 163.8, "RPA@r²SCAN": 144.0}, {"member": "n = 1 (Zr30Y2O63)", "r²SCAN+rVV10": 141.4, "r²SCAN": 153.2, "PBEsol": 144.8, "LDA": 143.9, "HSE06": 175.0}, {"member": "n = 2 (Zr28Y4O62)", "note": "No value, as the reversed state relaxed to a structure nearer to the tetragonal phase."}], "agreement": {"margin": 2.0, "all methods": {"on_each_member's_sign": {"agree": 2, "disagree": 0}, "on_each_pair's_order": {"agree": 1, "disagree": 0}}, "r²SCAN against r²SCAN+rVV10": {"on_each_member's_sign": {"agree": 2, "disagree": 0}, "on_each_pair's_order": {"agree": 1, "disagree": 0}, "mean_difference": 12.5, "mean_absolute_difference_as_percent_of_the_mean_size": 9.3, "mean_absolute_difference_in_changes_between_members_as_percent_of_their_mean_size": 12.2}, "PBEsol against r²SCAN+rVV10": {"on_each_member's_sign": {"agree": 2, "disagree": 0}, "on_each_pair's_order": {"agree": 1, "disagree": 0}, "mean_difference": 4.55, "mean_absolute_difference_as_percent_of_the_mean_size": 3.4, "mean_absolute_difference_in_changes_between_members_as_percent_of_their_mean_size": 18.7}, "LDA against r²SCAN+rVV10": {"on_each_member's_sign": {"agree": 2, "disagree": 0}, "on_each_pair's_order": {"agree": 1, "disagree": 0}, "mean_difference": 2.05, "mean_absolute_difference_as_percent_of_the_mean_size": 1.5, "mean_absolute_difference_in_changes_between_members_as_percent_of_their_mean_size": 7.3}, "HSE06 against r²SCAN+rVV10": {"on_each_member's_sign": {"agree": 2, "disagree": 0}, "on_each_pair's_order": {"agree": 1, "disagree": 0}, "mean_absolute_difference_as_percent_of_the_mean_size": 25.2, "mean_absolute_difference_in_changes_between_members_as_percent_of_their_mean_size": 8.9}}}, {"quantity": "the barrier on the lowest free path found, in meV per formula unit", "methods_and_checks": ["DFT, from structures that the learned potential PET-MAD proposed. Each semilocal functional has its own relaxations, and any other method is a single point on those of r²SCAN+rVV10. A barrier is its top over the starting state, so it leaves out the larger climb from any lower structure on the way. On a free path the rows of atoms needn't reverse in step, so its barrier depends on the cell's size. The main method is r²SCAN+rVV10. The other methods have only the saddle that is highest in the main one. Barriers have no measured values. The nearest checks against measurements follow, for r²SCAN+rVV10. The steepest slope of a uniform reversal's energy against its polarisation, on the route where it's least, against the coercive fields along c of (111) HfO2 films with Ce, Y or Zr: 7.7 times as large on 5 values (mark 50%). This missed our marks. Films switch by nuclei and moving walls."], "members": [{"member": "n = 0 (Zr32O64)", "note": "Its rows are in step at its top.", "r²SCAN+rVV10": 42.2, "r²SCAN": 40.8, "PBEsol": 41.6, "LDA": 38.3, "HSE06": 40.9}, {"member": "n = 1 (Zr30Y2O63)", "r²SCAN+rVV10": 15.2, "r²SCAN": 16.2, "PBEsol": 15.2, "LDA": 12.2, "HSE06": 16.8}, {"member": "n = 2 (Zr28Y4O62)", "note": "No value, for a reason that its own record gives."}], "agreement": {"margin": 2.0, "all methods": {"on_each_member's_sign": {"agree": 2, "disagree": 0}, "on_each_pair's_order": {"agree": 1, "disagree": 0}}, "r²SCAN against r²SCAN+rVV10": {"on_each_member's_sign": {"agree": 2, "disagree": 0}, "on_each_pair's_order": {"agree": 1, "disagree": 0}, "mean_difference": -0.2, "mean_absolute_difference_as_percent_of_the_mean_size": 4.2, "mean_absolute_difference_in_changes_between_members_as_percent_of_their_mean_size": 8.9}, "PBEsol against r²SCAN+rVV10": {"on_each_member's_sign": {"agree": 2, "disagree": 0}, "on_each_pair's_order": {"agree": 1, "disagree": 0}, "mean_difference": -0.3, "mean_absolute_difference_as_percent_of_the_mean_size": 1.0, "mean_absolute_difference_in_changes_between_members_as_percent_of_their_mean_size": 2.2}, "LDA against r²SCAN+rVV10": {"on_each_member's_sign": {"agree": 2, "disagree": 0}, "on_each_pair's_order": {"agree": 1, "disagree": 0}, "mean_difference": -3.45, "mean_absolute_difference_as_percent_of_the_mean_size": 12.0, "mean_absolute_difference_in_changes_between_members_as_percent_of_their_mean_size": 3.3}, "HSE06 against r²SCAN+rVV10": {"on_each_member's_sign": {"agree": 2, "disagree": 0}, "on_each_pair's_order": {"agree": 1, "disagree": 0}, "mean_difference": 0.15, "mean_absolute_difference_as_percent_of_the_mean_size": 5.1, "mean_absolute_difference_in_changes_between_members_as_percent_of_their_mean_size": 10.7}}}, {"quantity": "the polarisation that reverses by the tetragonal structure, in μC/cm²", "methods_and_checks": ["DFT, from structures that the learned potential PET-MAD proposed. Each semilocal functional has its own relaxations, and any other method is a single point on those of r²SCAN+rVV10. The nearest checks against measurements follow, for r²SCAN+rVV10. The polarisation by the tetragonal route, against spontaneous ones inferred from Y-doped HfO2 films: 12% off on 3 values (mark 20%). This met our marks. That polarisation, against √3 times the remanent one of (111) HfO2 films with Ce, Y or Zr: 2.1 times as large on 5 values (mark 20%); the changes are 46% off; 2 of 2 go the right way. This missed our marks. A remanent value counts only the part of a film that is polar and switches."], "members": [{"member": "n = 0 (Zr32O64)", "r²SCAN+rVV10": 53.7, "r²SCAN": 51.7, "PBEsol": 54.5, "LDA": 56.4}, {"member": "n = 1 (Zr30Y2O63)", "r²SCAN+rVV10": 44.8, "r²SCAN": 43.3, "PBEsol": 45.8, "LDA": 46.7}, {"member": "n = 2 (Zr28Y4O62)", "note": "No value, as the reversed state relaxed to a structure nearer to the tetragonal phase."}], "agreement": {"margin": 0.3, "all methods": {"on_each_member's_sign": {"agree": 2, "disagree": 0}, "on_each_pair's_order": {"agree": 1, "disagree": 0}}, "r²SCAN against r²SCAN+rVV10": {"on_each_member's_sign": {"agree": 2, "disagree": 0}, "on_each_pair's_order": {"agree": 1, "disagree": 0}, "mean_difference": -1.75, "mean_absolute_difference_as_percent_of_the_mean_size": 3.6, "mean_absolute_difference_in_changes_between_members_as_percent_of_their_mean_size": 5.6}, "PBEsol against r²SCAN+rVV10": {"on_each_member's_sign": {"agree": 2, "disagree": 0}, "on_each_pair's_order": {"agree": 1, "disagree": 0}, "mean_difference": 0.9, "mean_absolute_difference_as_percent_of_the_mean_size": 1.8, "mean_absolute_difference_in_changes_between_members_as_percent_of_their_mean_size": 2.2}, "LDA against r²SCAN+rVV10": {"on_each_member's_sign": {"agree": 2, "disagree": 0}, "on_each_pair's_order": {"agree": 1, "disagree": 0}, "mean_difference": 2.3, "mean_absolute_difference_as_percent_of_the_mean_size": 4.7, "mean_absolute_difference_in_changes_between_members_as_percent_of_their_mean_size": 9.0}}}, {"quantity": "the polarisation that reverses across the cation planes, in μC/cm²", "methods_and_checks": ["DFT, from structures that the learned potential PET-MAD proposed. Each semilocal functional has its own relaxations, and any other method is a single point on those of r²SCAN+rVV10. The nearest checks against measurements follow, for r²SCAN+rVV10. The polarisation by the tetragonal route, against spontaneous ones inferred from Y-doped HfO2 films: 12% off on 3 values (mark 20%). This met our marks. That polarisation, against √3 times the remanent one of (111) HfO2 films with Ce, Y or Zr: 2.1 times as large on 5 values (mark 20%); the changes are 46% off; 2 of 2 go the right way. This missed our marks. A remanent value counts only the part of a film that is polar and switches."], "members": [{"member": "n = 0 (Zr32O64)", "r²SCAN+rVV10": 66.5, "r²SCAN": 67.8, "PBEsol": 66.2, "LDA": 66.1}, {"member": "n = 1 (Zr30Y2O63)", "r²SCAN+rVV10": 71.1, "r²SCAN": 71.9, "PBEsol": 70.8, "LDA": 72.2}, {"member": "n = 2 (Zr28Y4O62)", "note": "No value, as the reversed state relaxed to a structure nearer to the tetragonal phase."}], "agreement": {"margin": 0.3, "all methods": {"on_each_member's_sign": {"agree": 2, "disagree": 0}, "on_each_pair's_order": {"agree": 1, "disagree": 0}}, "r²SCAN against r²SCAN+rVV10": {"on_each_member's_sign": {"agree": 2, "disagree": 0}, "on_each_pair's_order": {"agree": 1, "disagree": 0}, "mean_difference": 1.05, "mean_absolute_difference_as_percent_of_the_mean_size": 1.5, "mean_absolute_difference_in_changes_between_members_as_percent_of_their_mean_size": 10.9}, "PBEsol against r²SCAN+rVV10": {"on_each_member's_sign": {"agree": 2, "disagree": 0}, "on_each_pair's_order": {"agree": 1, "disagree": 0}, "mean_difference": -0.3, "mean_absolute_difference_as_percent_of_the_mean_size": 0.4, "mean_absolute_difference_in_changes_between_members_as_percent_of_their_mean_size": 0.0}, "LDA against r²SCAN+rVV10": {"on_each_member's_sign": {"agree": 2, "disagree": 0}, "on_each_pair's_order": {"agree": 1, "disagree": 0}, "mean_difference": 0.35, "mean_absolute_difference_as_percent_of_the_mean_size": 1.1, "mean_absolute_difference_in_changes_between_members_as_percent_of_their_mean_size": 32.6}}}]}